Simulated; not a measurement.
{"formula": "TiTaC2", "space_group": "P4/mmm", "property": "dilute substitutional solute", "of": {"solute": "O", "on_the_site_of": "C"}, "method": {"name": "r²SCAN supercell, relaxed in a fixed cell and corrected for its strain", "program": "dft", "known_error": "In pure non-magnetic metals, plain r²SCAN missed 22 measured heats of solution by 0.13 eV on average and up to 0.5, 32 changes of volume by 0.6 Å³ and up to 3.8, with transition metals' the worst, and 18 bindings with a vacancy by 0.07 eV and up to 0.2, and all three heats at saturation were 0.3 to 0.7 eV too high; no compound was checked."}, "notes": ["One atom of O took the place of one of C in a supercell of 68 atoms that repeats every 9.3 Å, and the atoms were relaxed in the fixed cell. Each of two unlike sites was calculated.", "No site between the atoms was calculated. Each relaxation kept its starting symmetry, so a lower form with less would have been missed. Zero-point motion and the entropy of vibrations are left out.", "An element's sites are numbered in the order in which the structure lists them.", "The values leave out spin–orbit coupling."], "structure": {"cell": {"a": 3.115, "c": 4.391}, "sites": [["Ti", "1a", 0, 0, 0], ["Ta", "1d", 0.5, 0.5, 0.5], ["C", "1b", 0, 0, 0.5], ["C", "1c", 0.5, 0.5, 0]], "relaxed_in": "r²SCAN", "starting_structure": "an ordered model of a disordered alloy, made by putting other elements into a structure from the Materials Project or the Crystallography Open Database and relaxing it with the learned potential PET-OMat"}, "values": {"replaces": "C", "site": ["C", "1c", 0.5, 0.5, 0], "heat_of_solution_from_its_element_eV": -4.34, "chemical_potential_of_the_replaced_atom_for_that_heat_from_its_element_eV": -0.82, "heat_of_solution_at_saturation_eV": 0.13, "change_of_volume_Å3_per_solute_atom": 0.4}, "ground_state": {"method": "r²SCAN", "program": "dft", "energy_above_hull_meV_per_atom": 0, "magnetic_order": "none"}, "notes_on_the_results": {"notes": ["Its heat of solution on C2 is −4.34 eV, counted from O₂ molecules, so dissolving it gives off heat. That is for the growth of the host that favours the solute most, with a chemical potential, counted from the element at 0 K, of −0.82 eV for C, in equilibrium with solid Ti₃Ta₃C₅ from our own calculations. It would be −3.79 eV on C1. At saturation the heat on C2 is 0.13 eV, with chemical potentials, counted from the elements at 0 K, of −4.47 eV for O and −0.82 eV for C, in equilibrium with solid Ti₂Ta₃C₅ from our own calculations, solid Ti₆C₃O₄ from our own calculations and solid Ti₃Ta₃C₅ from our own calculations. That heat depends on how stable solid Ti₂Ta₃C₅, solid Ti₆C₃O₄ and solid Ti₃Ta₃C₅ really are, for which only a predicted structure was used. The higher that is, the less dissolves there. The other elements' sites weren't calculated, and may be cheaper.", "Relaxing moves the nearest atoms: 2 Ta by 0.12 Å outwards on average; 4 Ti by 0.09 Å outwards on average. By the cell's stress and the host's bulk modulus, each atom of O would swell the crystal by 0.4 Å³, or 3% of a mean atom's volume. No moment was put on the solute."]}, "run_times": {"this_property": ["Choice of a supercell: 3 s on 16 vCPUs (AMD EPYC).", "r²SCAN single point, 7 runs: from 12 s (4 atoms, 3,570 k-points) to 2.5 min (68 atoms, 210 k-points) on 16 vCPUs (AMD EPYC), summing to 7.1 min.", "r²SCAN relaxation in a fixed cell, 4 runs (68 atoms, 3×3×3 k-mesh): from 33 s (4 steps) to 47 s (7 steps) on 16 vCPUs (AMD EPYC), summing to 2.6 min.", "Together these used 2.6 vCPU-hours.", "Its runs, timed or not, include those on the perfect crystal, but not any shared ones behind its elements' energies and its competing phases."]}}